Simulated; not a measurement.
{"formula": "ScCo5Al4", "space_group": "P4/mmm", "property": "Bader charges", "method": {"name": "r²SCAN, with Bader's analysis of the density", "program": "our DFT code", "known_error": "In our tests on over 100 crystals, our DFT code's and VASP's mean charges of an element differed by 0.01 e in the median, and by about 0.3 e at most, in perchlorates, where our DFT code's match a calculation with all the electrons."}, "notes": ["Sites are numbered by element in the order of the structure's list, and are given only where an element's atoms differ by 0.05 e or more.", "A Bader charge is not an oxidation state: in a salt it's usually smaller, and in an alloy it also counts how the atoms share the space.", "Our own script averages the atoms' charges, and gives any maximum of the density on a bond between two like atoms of a non-metal or metalloid to those atoms.", "Electrons between the atoms, as in an electride, count as an atom's unless the density has a maximum there.", "The remaining notes are on the crystal's structure and ground state.", "r²SCAN puts the magnetic metals Cr, Fe and Co too low in energy beside many of their compounds, so one that has been made can seem unstable, most of all where that element is among its competing phases.", "r²SCAN can give a metal moments that are too large, or that the real one lacks, and can choose the wrong order."], "caution": "The crystal's structure or ground state is in some doubt; see the notes after the results.", "values": {"mean_charges_e": {"Sc": 1.4, "Co": -1.82, "Al": 1.92}, "charges_of_unlike_sites_e": {"Co1": -1.94, "Co2": -1.65, "Co3": -1.93, "Al1": 1.89, "Al2": 1.95}, "mean_basin_volumes_Å3": {"Sc": 9.9, "Co": 17.9, "Al": 5.5}}, "structure": {"cell": {"a": 2.878, "c": 14.666}, "sites": [["Sc", "1a", 0, 0, 0], ["Co", "1d", 0.5, 0.5, 0.5], ["Co", "2h", 0.5, 0.5, 0.1168], ["Co", "2h", 0.5, 0.5, 0.3095], ["Al", "2g", 0, 0, 0.2107], ["Al", "2g", 0, 0, 0.404]], "relaxed_in": "r²SCAN", "starting_structure": "a calculated one from the Alexandria database"}, "ground_state": {"method": "r²SCAN", "program": "our DFT code", "energy_above_hull_meV_per_atom": 43, "magnetic_order": "antiferromagnetic"}, "notes_on_the_results": {"notes": ["The remaining notes are on the crystal's structure and ground state.", "In its magnetic order, a distortion strains the crystal by up to 1.0%, which is averaged out in the structure that is given."]}, "run_times": {"this_property": ["Our DFT code, r²SCAN single point with Bader charges (20 atoms, 392 k-points, spin-polarised): 2.4 min on 16 vCPUs (AMD EPYC)."]}}